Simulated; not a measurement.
{"material": "monolayer GaSe on Sn(100)", "family": "contacts to monolayer semiconductors", "design": {"channel": "GaSe", "contact": "Sn", "face": null}, "system": "monolayer GaSe on Sn(100)", "channel": "GaSe", "contact": "Sn", "contact_structure": "white tin", "contact_face": "(100)", "method": "One unstrained sheet on a slab of the contact, relaxed in r²SCAN+rVV10 by our DFT code, with 0.1 eV of Gaussian smearing, from a structure that the learned potential PET-MAD had chosen and relaxed. The free sheet's HSE06 band edges, with spin–orbit shifts from r²SCAN in VASP, are placed by the electrostatic potential at the sheet's innermost atoms. The values are the cells' weighted mean.", "check_against_measurements": {"summary": "Against published spectra of 18 monolayers on clean conductors (such as those of Bruix et al.), hole barriers were 0.20 eV off (root mean square, and 0.64 at worst), and the change from one channel to another 0.13 eV off, while three monolayer transistors' electron barriers (Xing et al. and Liu et al.) were 0.16 to 0.63 eV under the calculated ones. The change from one contact to another is much less sure: in those spectra it was 0.23 eV off, no better than predicting no change (0.20), and in devices, mostly of thicker flakes that were calculated as one sheet, it was 0.34 eV off against 0.42, a gain that rests on one laboratory's series, with only 5 of 14 large calculated changes measured at half their size or more. One more measured contact gave no result, as its relaxation didn't settle. A later comparison, with one spectrum each of MoSSe, WSSe, PtTe₂, phosphorene, arsenene and PbI₂ (such as that of Sakano et al.), was worse: their hole barriers were 0.38 eV off (0.73 for phosphorene), and a change of channel 0.41 eV, against 0.73 for predicting none. Beyond those, only the dichalcogenides of Mo and W, PtSe₂, InSe and GaSe were compared. The other properties, the metallic compounds and most of the other contacts weren't.", "properties": {"electron barrier": {"bar": "missed, with an error of 0.23 eV in a change of contact in spectra, against 0.20 for predicting no change, though it met the bar in devices and, over all the spectra, for a change of channel", "least_change_taken_as_resolved": "0.45 eV"}, "hole barrier": {"bar": "missed, with an error of 0.23 eV in a change of contact in spectra, against 0.20 for predicting no change, though it met the bar in devices and, over all the spectra, for a change of channel", "least_change_taken_as_resolved": "0.45 eV"}}, "failed": {"a barrier's change between two contacts, against spectra": "an error in a change of 0.23 eV, against a bar of 0.40 and 0.20 for predicting no change, though it beat that against devices"}}, "limits": "This is an ideal, clean and static contact to an undoped sheet, unlike a metal that is evaporated straight onto one. The free sheet's edges are moved rigidly, which leaves out the contact's screening of the gap and the mixing of their states. Barriers read from transistors can be far lower. Only pure Fe, Co and Ni have spin, and no charge density wave is looked for, though a contact's free top layer can relax into one. The sheet can shift one thin slab's work function by up to about 0.3 eV.", "definitions": "The electron barrier is the sheet's conduction edge less the Fermi level, and the hole barrier the Fermi level less its valence edge. The spacing is between the two facing planes of atoms. The work of separation parts the two without letting either relax.", "free_sheet": {"structure": "GaSe type", "lattice_A": [3.75, 3.75], "ionisation_energy_eV": 6.312, "electron_affinity_eV": 3.324}, "values": {"electron_barrier_eV": 0.886, "hole_barrier_eV": 2.102, "work_function_of_slab_underside_eV": 4.209, "vacuum_level_change_on_adding_sheet_eV": 0.011, "rigid_work_of_separation_J_per_m2": 0.31, "spacing_between_outer_planes_A": 3.488}, "cells": [{"contact_thickness": "4 planes", "contact_strains": [0.0257, -0.0388], "area_A2": 36.54, "weight": 0.5, "values": {"electron_barrier_eV": 0.862, "hole_barrier_eV": 2.126, "work_function_of_slab_underside_eV": 4.166, "vacuum_level_change_on_adding_sheet_eV": 0.025, "rigid_work_of_separation_J_per_m2": 0.32, "spacing_between_outer_planes_A": 3.458}, "largest_force_eV_per_A": 0.032, "structure_from_learned_potential": {"cell_A": [[-0.0, 6.496, 0.0], [-5.625, -3.248, 0.0], [0.0, 0.0, 31.054]], "symbols": ["Ga", "Ga", "Se", "Se", "Ga", "Ga", "Se", "Se", "Ga", "Ga", "Se", "Se", "Sn", "Sn", "Sn", "Sn", "Sn", "Sn", "Sn", "Sn", "Sn", "Sn", "Sn", "Sn", "Sn", "Sn", "Sn", "Sn"], "positions_A": [[-3.421, 5.589, 22.881], [-3.417, 5.59, 20.437], [-3.42, 7.753, 24.054], [-3.416, 7.755, 19.262], [0.331, 5.586, 22.882], [0.334, 5.589, 20.438], [0.33, 7.753, 24.05], [0.333, 7.754, 19.266], [-1.546, 8.835, 22.883], [-1.544, 8.836, 20.439], [-1.545, 11.002, 24.05], [-1.541, 11.002, 19.266], [-2.676, -1.496, 15.74], [0.173, 0.066, 15.739], [-2.273, 1.943, 15.742], [-5.132, 0.294, 15.749], [-0.001, 3.247, 12.814], [-2.814, 1.623, 12.814], [-4.924, -2.842, 12.814], [-2.111, -1.218, 12.814], [-2.815, 4.87, 9.897], [-0.002, 6.494, 9.897], [-2.112, 2.029, 9.896], [-4.925, 0.405, 9.896], [-0.004, 3.245, 7.001], [-2.816, 1.621, 7.001], [-4.926, 3.652, 7.0], [-2.113, 5.275, 7.0]]}, "structure_after_dft": {"cell_A": [[-0.0, 6.496, 0.0], [-5.625, -3.248, 0.0], [0.0, 0.0, 31.054]], "symbols": ["Ga", "Ga", "Se", "Se", "Ga", "Ga", "Se", "Se", "Ga", "Ga", "Se", "Se", "Sn", "Sn", "Sn", "Sn", "Sn", "Sn", "Sn", "Sn", "Sn", "Sn", "Sn", "Sn", "Sn", "Sn", "Sn", "Sn"], "positions_A": [[-3.414, 5.59, 22.815], [-3.416, 5.591, 20.385], [-3.416, 7.755, 23.973], [-3.418, 7.755, 19.216], [0.335, 5.592, 22.815], [0.334, 5.59, 20.385], [0.335, 7.757, 23.973], [0.334, 7.756, 19.217], [-1.541, 8.838, 22.815], [-1.542, 8.838, 20.385], [-1.539, 11.003, 23.973], [-1.54, 11.004, 19.217], [-2.57, -1.369, 15.753], [0.34, 0.082, 15.753], [-2.366, 1.884, 15.749], [-5.292, 0.19, 15.779], [-0.001, 3.247, 12.827], [-2.814, 1.623, 12.827], [-4.924, -2.842, 12.826], [-2.111, -1.218, 12.826], [-2.815, 4.87, 9.936], [-0.002, 6.494, 9.936], [-2.112, 2.029, 9.935], [-4.925, 0.405, 9.935], [-0.004, 3.245, 7.096], [-2.816, 1.621, 7.096], [-4.926, 3.652, 7.095], [-2.113, 5.275, 7.095]]}}, {"contact_thickness": "5 planes", "contact_strains": [0.0257, -0.0388], "area_A2": 36.54, "weight": 0.5, "values": {"electron_barrier_eV": 0.91, "hole_barrier_eV": 2.077, "work_function_of_slab_underside_eV": 4.251, "vacuum_level_change_on_adding_sheet_eV": -0.003, "rigid_work_of_separation_J_per_m2": 0.3, "spacing_between_outer_planes_A": 3.518}, "largest_force_eV_per_A": 0.002, "structure_from_learned_potential": {"cell_A": [[-0.0, 6.496, 0.0], [-5.625, -3.248, 0.0], [0.0, 0.0, 33.995]], "symbols": ["Ga", "Ga", "Se", "Se", "Ga", "Ga", "Se", "Se", "Ga", "Ga", "Se", "Se", "Sn", "Sn", "Sn", "Sn", "Sn", "Sn", "Sn", "Sn", "Sn", "Sn", "Sn", "Sn", "Sn", "Sn", "Sn", "Sn", "Sn", "Sn", "Sn", "Sn"], "positions_A": [[-3.436, 5.572, 25.822], [-3.431, 5.575, 23.376], [-3.435, 7.736, 26.995], [-3.43, 7.74, 22.202], [0.316, 5.569, 25.824], [0.32, 5.572, 23.379], [0.316, 7.737, 26.992], [0.318, 7.738, 22.207], [-1.561, 8.818, 25.824], [-1.559, 8.82, 23.38], [-1.561, 10.985, 26.992], [-1.555, 10.986, 22.206], [-2.669, -1.491, 18.68], [0.182, 0.068, 18.683], [-2.271, 1.943, 18.676], [-5.131, 0.293, 18.693], [-0.001, 3.247, 15.753], [-2.814, 1.623, 15.753], [-4.924, -2.842, 15.752], [-2.111, -1.218, 15.752], [-2.815, 4.87, 12.832], [-0.002, 6.494, 12.832], [-2.112, 2.029, 12.832], [-4.925, 0.405, 12.832], [-0.004, 3.245, 9.896], [-2.816, 1.621, 9.896], [-4.926, 3.652, 9.896], [-2.113, 5.275, 9.896], [-2.818, 4.868, 7.001], [-0.005, 6.492, 7.001], [-2.115, 2.027, 7.0], [-4.927, 0.403, 7.0]]}, "structure_after_dft": {"cell_A": [[-0.0, 6.496, 0.0], [-5.625, -3.248, 0.0], [0.0, 0.0, 33.995]], "symbols": ["Ga", "Ga", "Se", "Se", "Ga", "Ga", "Se", "Se", "Ga", "Ga", "Se", "Se", "Sn", "Sn", "Sn", "Sn", "Sn", "Sn", "Sn", "Sn", "Sn", "Sn", "Sn", "Sn", "Sn", "Sn", "Sn", "Sn", "Sn", "Sn", "Sn", "Sn"], "positions_A": [[-3.433, 5.572, 25.784], [-3.432, 5.573, 23.351], [-3.435, 7.736, 26.944], [-3.433, 7.738, 22.181], [0.316, 5.573, 25.784], [0.318, 5.573, 23.351], [0.316, 7.738, 26.944], [0.317, 7.738, 22.182], [-1.56, 8.819, 25.785], [-1.558, 8.82, 23.352], [-1.558, 10.985, 26.944], [-1.557, 10.985, 22.182], [-2.589, -1.416, 18.656], [0.29, 0.088, 18.655], [-2.36, 1.888, 18.658], [-5.244, 0.218, 18.685], [-0.001, 3.247, 15.718], [-2.814, 1.623, 15.718], [-4.924, -2.842, 15.717], [-2.111, -1.218, 15.717], [-2.815, 4.87, 12.841], [-0.002, 6.494, 12.841], [-2.112, 2.029, 12.84], [-4.925, 0.405, 12.84], [-0.004, 3.245, 9.949], [-2.816, 1.621, 9.949], [-4.926, 3.652, 9.948], [-2.113, 5.275, 9.948], [-2.818, 4.868, 7.08], [-0.005, 6.492, 7.08], [-2.115, 2.027, 7.079], [-4.927, 0.403, 7.079]]}}], "run_times": ["starting structure from the learned potential PET-MAD, 2 runs (28 to 32 atoms): 20 s each on 16 vCPUs (AMD EPYC).", "r²SCAN+rVV10 relaxation in our DFT code, 2 runs (28 to 32 atoms): 195 to 285 s each on 16 vCPUs (Intel Xeon).", "r²SCAN+rVV10 single point in our DFT code, 2 runs (28 to 32 atoms): 65 to 143 s each on 16 vCPUs (AMD EPYC, Intel Xeon).", "r²SCAN+rVV10 single points on the whole and its two parts in our DFT code, 2 runs (28 to 32 atoms): 75 to 204 s each on 16 vCPUs (AMD EPYC, Intel Xeon)."]}